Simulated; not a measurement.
{"formula": "Ca3LaTi4O12", "space_group": "Pm", "property": "magnetic ground state among collinear orders", "method": {"name": "r²SCAN+U (U = 1.4 eV on Ti)", "program": "dft", "known_error": "On oxides and halides with a U in our tests, it told rightly whether a magnet has a net moment or is an antiferromagnet in 158 of 184, missed measured ordered moments by 0.3 μB on average, and gave an order to 10 of 11 that really have none. Its competing phases and elements may have used one too. Put on one zero, their energies agreed within 0.13 meV per atom in nine of ten, but about one magnetic run in fifty ended in another state."}, "notes": ["The moments are spins alone, and a site's is that within a sphere whose radius is about 0.4 of its atom's shortest bond.", "A label such as Ti1 counts that element's sites, in the structure's order.", "The polarisation is averaged over about 0.1 eV."], "caution": "Some of these results are doubtful; see the notes after them.", "structure": {"cell": {"a": 5.431, "b": 7.724, "c": 5.487, "beta": 90.09}, "sites": [["Ca", "1a", 0, 0, 0], ["Ca", "1a", 0.4853, 0, 0.506], ["Ca", "1b", 0.5007, 0.5, 0.5826], ["La", "1b", 0.9872, 0.5, 0.075], ["Ti", "2c", 0.4924, 0.2445, 0.0434], ["Ti", "2c", 0.9931, 0.2453, 0.5428], ["O", "1a", 0.5694, 0, 0.07], ["O", "1a", 0.916, 0, 0.5564], ["O", "1b", 0.068, 0.5, 0.5374], ["O", "1b", 0.429, 0.5, 0.0208], ["O", "2c", 0.2004, 0.213, 0.2517], ["O", "2c", 0.2804, 0.2083, 0.7567], ["O", "2c", 0.7036, 0.293, 0.3311], ["O", "2c", 0.7805, 0.2818, 0.8309]], "relaxed_in": "r²SCAN+U (U = 1.4 eV on Ti)", "starting_structure": "a guess, made by putting other elements into another crystal's structure, and relaxing or resizing it with learned potentials"}, "values": {"magnetic_order": "ferromagnetic", "kind_of_order_is_decided_in_this_method": true, "net_moment_μB_per_formula_unit": 1.0, "magnetisation_T": 0.051, "site_moments_μB": {"Ti1": 0.19, "Ti2": 0.2}, "spin_polarisation_at_fermi_level_percent": 97, "whole_band_gap_of_the_insulating_spin_eV": 3.51, "list_of_orders": [{"order": "parallel spins", "energy_meV_per_magnetic_atom": 0}, {"order": "spins opposed in all of the Ti2–Ti2 pairs at 3.93 Å, all of the Ti1–Ti1 pairs at 3.95 Å and none of the Ti2–Ti2 pairs at 5.43 Å (0.2 μB on only half of the Ti)", "energy_meV_per_magnetic_atom": 5.6}, {"order": "spins opposed in none of the Ti2–Ti2 pairs at 3.93 Å and all at 5.43 Å (0.2 μB on only half of the Ti)", "energy_meV_per_magnetic_atom": 7.3}]}, "ground_state": {"method": "r²SCAN+U", "program": "dft", "energy_above_hull_meV_per_atom": 0}, "notes_on_the_results": {"notes": ["By their coarse meshes of k-points, the list's energies can be several meV off.", "The pairs that O bridges at over 140° are Ti–O–Ti at 3.78 to 3.95 Å (152 to 159°).", "This is the lowest state found from 31 collinear starts. The list's distances and energies, per Ti, are from rougher runs with fewer k-points, on the structure relaxed from parallel spins. With the full k-points, and relaxed only where that promised a gain, the best other state of short period lies 6.5 meV per Ti higher. An order that turns over less often, as with two layers up and two down, lies closer to parallel spins, at +4.8 meV per Ti with the full k-points, but isn't counted as the best other state. The list leaves out the state without moments, which lies at +12.5.", "The electrons with a U may settle in several states, and this is the lowest that a search found in this cell.", "The ground state's Fermi level lies about 0.6 eV above a gap of about 2.8 eV, with 1 electron between them for every 20 atoms. It is a half-metal, with its gap in the minority spin.", "The crystal comes out as a metal with its U, which suits insulators: a U favours moments, and an order of charges or orbitals that would open a gap can be missed."]}}